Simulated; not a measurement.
{"formula": "CdTe", "space_group": "F-43m", "property": "the elastic constants, and the bulk, shear and Young's moduli", "method": {"name": "small strains, starting from the crystal as relaxed in r²SCAN+D3", "program": "our DFT code", "run_in": "r²SCAN+D3", "as_run": ["Our DFT code strained the relaxed crystal, in r²SCAN+D3."], "in_general": "The cell is strained slightly along each independent direction, its atoms are relaxed, and the elastic constants are read from the stresses, in the ground state's own method and magnetic order. The moduli are Hill's means for a dense polycrystal at 0 K. They say how a perfect crystal gives at first, and nothing of when it yields or breaks. Our DFT code, VASP or ABINIT gives the forces and stresses, and our own scripts fit the constants to them. Outside our DFT code they also relax the atoms, and they correct VASP's stress for its cutoff."}, "notes": ["Our DFT code strained the relaxed crystal, in r²SCAN+D3."], "values": {"bulk_modulus_in_GPa": 42, "shear_modulus_in_GPa": 14, "Young's_modulus_in_GPa": 38}, "structure": {"cell": {"a": 6.521}, "sites": [["Cd", "4a", 0, 0, 0], ["Te", "4c", 0.25, 0.25, 0.25]], "relaxed_in": "r²SCAN+D3", "starting_structure": "a measured one from the Crystallography Open Database"}, "notes_on_the_results": {"notes": ["Elastic constants in GPa (atoms relaxed under strains of about 1%): C₁₁ = 53.0, C₁₂ = 36.7, C₄₄ = 19.8.", "A polycrystal, by Hill's mean: bulk modulus 42.1 GPa, shear modulus 13.9 GPa, Young's modulus 37.5 GPa, Poisson's ratio 0.35."]}, "run_times": {"this_calculation": ["Our DFT code, r²SCAN+D3 relaxation in a fixed cell for the elastic constants, 2 runs (2 atoms, 7×7×7 k-mesh, 3 steps): 12 s each on 4 vCPUs (Intel Xeon)."]}}